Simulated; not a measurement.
{"formula": "Ni3Cu", "space_group": "Cmmm", "property": "plasma frequency and Fermi velocity", "method": {"name": "r²SCAN", "program": "The DFT code and BoltzTraP2 26.3.1", "known_error": "In our tests on 28 metals, its plasma frequencies missed the measured ones by 13% in the median and were mostly too high, most of all in the magnets Fe and FeSn, at 1.7 and 2.6 times the measured."}, "notes": ["BoltzTraP2 interpolated the bands from 764 irreducible k-points. The sums over the Fermi surface are at 300 K, without spin–orbit coupling. The plasma frequency is Drude's, unscreened. All electrons are taken to have one mean free path λ, which isn't calculated. Correlations that make electrons heavier are left out.", "These are the figures of the magnetic order that is given, and can change much with that order.", "The remaining notes are on the crystal's structure and ground state.", "r²SCAN can give a metal moments that are too large, or that the real one lacks, and can choose the wrong order."], "caution": "The crystal's structure or ground state is in some doubt; see the notes after the results.", "values": {"plasma_frequency_eV": 6.86, "rms_fermi_velocity_1e5_m_per_s": 4.49, "resistivity_times_mean_free_path_1e-16_ohm_m2": 5.74, "lowest_plasma_frequency_eV": 6.16, "highest_plasma_frequency_eV": 7.35, "resistivity_times_mean_free_path_along_best_axis_1e-16_ohm_m2": 4.61, "resistivity_times_mean_free_path_along_worst_axis_1e-16_ohm_m2": 8.11, "spin_polarisation_of_current_percent": 29}, "structure": {"cell": {"a": 2.531, "b": 4.129, "c": 8.272}, "sites": [["Ni", "2a", 0, 0, 0], ["Ni", "4l", 0, 0.5, 0.2464], ["Cu", "2d", 0, 0, 0.5]], "relaxed_in": "r²SCAN", "starting_structure": "a calculated one from the Materials Project"}, "ground_state": {"method": "r²SCAN", "program": "dft", "energy_above_hull_meV_per_atom": 97, "magnetic_order": "ferromagnetic", "kind_of_order_is_decided_in_this_method": false}, "notes_on_the_results": {"notes": ["The plasma frequency is 7.35 eV along a, 7.01 along b and 6.16 along c, with a root mean square of 6.86.", "The resistivity times λ is 4.61 × 10⁻¹⁶ Ω m² along a, 5.48 along b and 8.11 along c, with a harmonic mean of 5.74.", "The mean plasma frequency is 5.50 eV for the majority spin and 4.09 eV for the minority spin, which add in squares. In these sums the two spins have 0.15 and 0.81 states per eV and atom, with root-mean-square velocities of 9.03 and 2.93 × 10⁵ m/s. With one relaxation time, the current's spin polarisation is 29%, in favour of the majority spin.", "The remaining notes are on the crystal's structure and ground state.", "Another structure of this formula, one from Alexandria in space group R-3m, lies 71 meV per atom below the crystal.", "The magnetic order is undecided, since the lowest states are too close to rank with confidence."]}, "run_times": {"this_property": ["r²SCAN single point with band energies, 3 runs (4 atoms, 4,800 k-points, spin-polarised): from 25 s (bands at 320 k-points) to 46 s (bands at 764 k-points) on 16 vCPUs (Intel Xeon), summing to 97 s.", "BoltzTraP2, band interpolation and Boltzmann transport, 2 runs (4 atoms, 14 bands): 22 s (333 irreducible k-points) and 24 s (764 irreducible k-points) on 4 vCPUs (AMD EPYC).", "Together these used 29 vCPU-minutes."]}}